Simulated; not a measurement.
{"formula": "Hf4FePd15", "space_group": "P4/mmm", "property": "relaxed structure and formation energy", "method": {"name": "r²SCAN", "program": "dft", "known_error": "On magnetic metals in our tests, it missed measured formation enthalpies by 0.08 eV per atom and volumes by 2% on average. Its competing phases and elements may have used any of our builds. Put on one zero, their energies agreed within 0.13 meV per atom in nine of ten, but about one magnetic run in fifty ended in another state."}, "notes": ["A learned potential took the relaxation's first steps, and DFT finished it. No distortion of lower symmetry was looked for, except any that an order of spins or orbitals brings, so the crystal may be unstable against one.", "The values with spin–orbit coupling rest on a further run, with no atom moved and the spins started along c. All the others leave it out.", "The hull is built from a list of measured and predicted phases of these elements, in the same method. Most of those were relaxed by a learned potential and then loosely by DFT, which in a few left the potential's cell as it was.", "In our tests the cohesive energies of 22 transition metals missed by 0.4 eV per atom on average, and a compound carries its elements' errors in proportion.", "The states at the Fermi level are averaged over about 0.1 eV.", "A label such as Hf1 counts that element's sites, in the structure's order.", "The formation energy is relative to hcp Hf, ferromagnetic bcc Fe and fcc Pd (ferromagnetic in r²SCAN, unlike the real metal; the moments lower that metal by about 10 meV per Pd atom).", "Our list of phases has no other structure of this formula, so none was compared.", "r²SCAN puts the magnetic metals Cr, Fe and Co too low in energy beside many of their compounds, so one that has been made can seem unstable, most of all where that element is among its competing phases. In our tests, the formation energies of CoSb, Co₂P, Zr₂Co, HfCo₂, FeGe, FeSi and Cr₃Si lay about 0.1 to 0.2 eV per atom above measured ones, but those of Pt's alloys with Cr or Fe (CrPt₃, FePt, FePt₃ and Fe₃Pt) lay about as far below.", "r²SCAN can give a metal moments that are too large, or that the real one lacks, and can choose the wrong order."], "structure": {"cell": {"a": 3.961, "c": 19.771}, "sites": [["Hf", "2g", 0, 0, 0.1936], ["Hf", "2g", 0, 0, 0.3982], ["Fe", "1a", 0, 0, 0], ["Pd", "1c", 0.5, 0.5, 0], ["Pd", "2e", 0, 0.5, 0.5], ["Pd", "2h", 0.5, 0.5, 0.1982], ["Pd", "2h", 0.5, 0.5, 0.3994], ["Pd", "4i", 0, 0.5, 0.097], ["Pd", "4i", 0, 0.5, 0.2986]], "relaxed_in": "r²SCAN", "before_relaxation": {"source": "a guess, made by putting other elements into another crystal's structure, and relaxing or resizing it with learned potentials", "space_group": "P4/mmm", "cell": {"a": 3.966, "c": 19.739}, "sites": [["Hf", "2g", 0, 0, 0.1944], ["Hf", "2g", 0, 0, 0.3986], ["Fe", "1a", 0, 0, 0], ["Pd", "1c", 0.5, 0.5, 0], ["Pd", "2e", 0, 0.5, 0.5], ["Pd", "2h", 0.5, 0.5, 0.1988], ["Pd", "2h", 0.5, 0.5, 0.3998], ["Pd", "4i", 0, 0.5, 0.0974], ["Pd", "4i", 0, 0.5, 0.2991]]}}, "values": {"formation_energy_eV_per_atom": -0.745, "energy_above_hull_meV_per_atom": 0, "cohesive_energy_eV_per_atom": 5.33, "band_gap_eV": 0.0, "states_at_fermi_level_per_eV_per_atom": 0.09, "unenhanced_sommerfeld_coefficient_mJ_per_K2_per_mol_of_atoms": 0.21, "density_g_per_cm3": 12.66, "volume_Å3_per_atom": 15.51, "magnetic_order": "antiferromagnetic", "kind_of_order_is_decided_in_this_method": true, "net_moment_μB_per_formula_unit": 0.0, "formation_energy_with_spin_orbit_eV_per_atom": -0.744, "band_gap_with_spin_orbit_eV": 0.0, "states_at_fermi_level_with_spin_orbit_per_eV_per_atom": 0.09, "dimensions_of_bonding": 3, "is_polar": false, "nearest_neighbours_Å": {"Hf–Pd": 2.75, "Fe–Pd": 2.76, "Pd–Pd": 2.76}, "neighbours": {"Hf1 and Hf2": "12 Pd at 2.75 to 2.87 Å [cuboctahedron]", "Fe": "12 Pd (8 at 2.76 and 4 at 2.80 Å) [cuboctahedron]", "Pd1": "8 Pd at 2.76 Å and 4 Fe at 2.80 Å [cuboctahedron]", "Pd2, Pd3 and Pd4": "8 Pd at 2.80 to 2.82 Å and 4 Hf at 2.80 to 2.82 Å [cuboctahedron]", "Pd5": "2 Hf at 2.75 Å, 2 Fe at 2.76 Å and 8 Pd (2 at 2.76, 4 at 2.80 and 2 at 2.82 Å) [cuboctahedron]", "Pd6": "4 Hf (2 at 2.79 and 2 at 2.87 Å) and 8 Pd (6 at 2.80 and 2 at 2.81 Å) [cuboctahedron]"}, "shortest_distances_of_other_pairs_Å": {"Hf–Fe": 3.83, "Hf–Hf": 3.96, "Fe–Fe": 3.96}, "lowest_mixture_of_other_formulas": [{"formula": "Hf3FePd12", "space_group": "P4/mmm", "share_of_atoms": 0.8, "formation_energy_eV_per_atom": -0.71, "structure_is_from": "Alexandria"}, {"formula": "HfPd3", "space_group": "P6_3/mmc", "share_of_atoms": 0.2, "formation_energy_eV_per_atom": -0.881, "structure_is_from": "the Materials Project"}], "energy_above_that_mixture_meV_per_atom": -1}, "notes_on_the_results": {"notes": ["The relaxed crystal is itself among the listed phases, one built by analogy with a form of FePd₁₅Sn₄."]}, "run_times": {"relaxation_and_ground_state": ["The learned potential PET-OMat, first guess at the structure, which DFT may not use (20 atoms): 15 s on 4 vCPUs (AMD EPYC).", "r²SCAN single point, 2 runs (20 atoms): 28 s (32 k-points, spin-polarised) and 32 s (144 k-points, light settings) on 4 vCPUs (Intel Xeon).", "r²SCAN single point, 11 runs (spin-polarised): from 16 s (20 atoms, 162 k-points, light settings) to 2.3 min (40 atoms, 180 k-points) on 16 vCPUs, summing to 10 min.", "r²SCAN relaxation, 3 runs (spin-polarised, 4 steps): from 19 s (20 atoms, 128 k-points) to 4.0 min (40 atoms, 180 k-points) on 16 vCPUs, summing to 5.8 min.", "r²SCAN single point with band energies (40 atoms, 180 k-points, bands at 99 k-points, spin-polarised): 4.8 min on 16 vCPUs (Intel Xeon).", "r²SCAN single point with density of states (40 atoms, 50 k-points, 400-point k-mesh for the density of states, spin-polarised): 2.7 min on 16 vCPUs (Intel Xeon).", "r²SCAN+SOC single point with density of states (40 atoms, 50 k-points, 400-point k-mesh for the density of states): 15 min on 16 vCPUs (Intel Xeon).", "Together these used 10 vCPU-hours."]}}